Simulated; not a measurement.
{"formula": "K4Si23", "space_group": "Pm-3n", "property": "sound speeds, the Debye temperature, and rough estimates of the thermal conductivity", "method": {"name": "Christoffel's equation for sound, starting from the crystal as relaxed in r²SCAN+D4", "program": "dft", "run_in": "r²SCAN+D4", "by_quantity": ["Debye temperature, longitudinal speed of sound, transverse speed of sound: r²SCAN+D4, from the elastic constants"], "in_general": "The elastic constants, from strained cells in the ground state's own method, give the speeds and the Debye temperature. Cahill's model gives the conductivity of a glass, and Slack's formula a rough one for the crystal, with no scattering calculated and the anharmonicity guessed from Poisson's ratio. In our test on 51 measured crystals, with r²SCAN's elastic constants, Slack's was typically off by a factor of 2.6, either way. The ground state's own program gives the stresses. Our own scripts fit the elastic constants to them, and apply the published formulas."}, "structure": {"cell": {"a": 10.262}, "sites": [["K", "2a", 0, 0, 0], ["K", "6c", 0.25, 0, 0.5], ["Si", "6d", 0.25, 0.5, 0], ["Si", "16i", 0.1848, 0.1848, 0.1848], ["Si", "24k", 0, 0.1184, 0.3068]], "relaxed_in": "r²SCAN+D4", "starting_structure": "a calculated one from the Materials Project"}, "values": {"longitudinal_sound_speed_of_a_polycrystal_in_km/s": 8.15, "shear_sound_speed_of_a_polycrystal_in_km/s": 4.96, "Debye_mean_of_the_sound_speeds_in_km/s": 5.48, "highest_sound_speed_in_any_direction_in_km/s": 8.32, "lowest_sound_speed_in_any_direction_in_km/s": 4.67, "acoustic_impedance_of_a_polycrystal_in_MRayl": 20.1, "Debye_temperature_from_the_elastic_constants_in_K": 601, "least_lattice_thermal_conductivity_at_300_K_by_Cahill's_model_in_W/(m_K)": 1.1, "lattice_thermal_conductivity_at_300_K_by_Slack's_formula_in_W/(m_K)": null}, "notes_on_the_results": {"notes": ["Sound, from the elastic constants by the DFT code's r²SCAN+D4: in a polycrystal 8.15 km/s lengthwise and 4.96 in shear, from a bulk modulus of 83.0 GPa, a shear modulus of 60.7 GPa and a density of 2.47 g/cm³. Its acoustic impedance is 20.1 MRayl.", "The three waves' speeds in km/s are 7.92, 5.17 and 5.17 along a. Over all directions they range from 4.67 to 8.32.", "Debye temperature: 601 K, from a mean speed of 5.48 km/s, which is over the single crystal's directions and weights the slowest waves most.", "Cahill's model gives 1.10 W/(m K) at 300 K for the conductivity that its lattice would have as a glass, which is roughly the least that it could have.", "In r²SCAN+D4 it is a metal, whose electrons carry and scatter heat, so Slack's estimate is left out.", "A scan of these strained cells with the program dftd4 found no sharp step in D4."]}, "run_times": {"this_calculation": ["r²SCAN+D4 relaxation in a fixed cell for the elastic constants, 3 runs (54 atoms, 7×7×7 k-mesh): from 37 s (2 steps) to 4.9 min (6 steps) on 16 vCPUs (AMD EPYC), summing to 9.4 min.", "dftd4, D4 dispersion coefficients under strain (54 atoms): 2 s on 4 vCPUs (Intel Xeon).", "Together these used 2.5 vCPU-hours."]}}